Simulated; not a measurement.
{"formula": "CrFeAs", "space_group": "P-62m", "property": "orbital make-up of the electronic states", "method": {"name": "r²SCAN, with Löwdin's projections of the states", "program": "our DFT code", "known_error": "In our tests on 61 crystals, our DFT code and VASP agreed within 0.05 eV on a centre and 1 point on a share nine times in ten, but another choice of orbitals often changes a share by 10 to 60% of itself, and typically moves a centre by 0.1 eV, or by 0.3 for an early metal's d and 0.7 for a metal's p."}, "notes": ["Our DFT code projects the states on free atoms' orbitals, made orthogonal by Löwdin's method, and our own script averages over energy, so counts and shares are approximate.", "A shell's centre is the mean energy of the middle 80% of its filled states, over all its element's atoms, and its marks are the means around their 10% and 90% points. Its count includes its share of the bonds, so a formally empty shell has one too.", "Energies are from the Fermi level, and states are counted down to −12 eV, or −17 for Cr 3d, As 4s and As 4p. A shell may have gaps between its marks, so its centre is a mean and needn't be a level. Weight in a distant band can pull a mark far out, and the centre too.", "Densities of states are of both spins, and are converged to about 5%, except beside narrow peaks and in dips. Those at the Fermi level are averaged over about 0.1 eV, so beside a steep edge they take in its tail.", "The rest of the states lies in shells that aren't named, such as most elements' outer s, or in no orbital, as between the atoms. Most metals' empty p shells aren't projected on, so their neighbours' counts and shares take in part of that weight.", "The remaining notes are on the crystal's structure and ground state.", "r²SCAN puts the magnetic metals Cr, Fe and Co too low in energy beside many of their compounds, so one that has been made can seem unstable, most of all where that element is among its competing phases.", "r²SCAN can give a metal moments that are too large, or that the real one lacks, and can choose the wrong order.", "r²SCAN's large moments on Cr made several metals' volumes over 5% too large in our tests."], "caution": "The crystal's structure or ground state is in some doubt; see the notes after the results.", "values": {"filled_shells": {"Cr 3d": {"electrons_per_atom": 5.0, "centre_eV": -2.02, "lower_mark_eV": -4.7, "upper_mark_eV": -0.6}, "Fe 3d": {"electrons_per_atom": 6.8, "centre_eV": -2.64, "lower_mark_eV": -4.8, "upper_mark_eV": -0.5}, "As 4s": {"electrons_per_atom": 1.6, "centre_eV": -12.29, "lower_mark_eV": -13.1, "upper_mark_eV": -7.8}, "As 4p": {"electrons_per_atom": 4.1, "centre_eV": -4.5, "lower_mark_eV": -6.5, "upper_mark_eV": -1.4}}, "states_at_the_fermi_level_per_eV_per_atom": 0.7, "mean_states_per_eV_per_atom_in_ranges_from_the_fermi_level": {"−1.5 to 0 eV": 0.94, "−0.3 to 0 eV": 0.84, "0 to 0.3 eV": 0.37, "0 to 1.5 eV": 0.58}, "shares_at_the_fermi_level_percent": {"Fe 3d": 57, "Cr 3d": 24, "As 4p": 10, "As 4s": 1, "the rest": 9}, "states_at_the_fermi_level_per_eV_per_atom_of_its_element": {"Cr 3d": 0.51, "Fe 3d": 1.19, "As 4s": 0.012, "As 4p": 0.2}}, "structure": {"cell": {"a": 6.218, "c": 3.903}, "sites": [["Cr", "3f", 0.4155, 0, 0], ["Fe", "3g", 0.7601, 0, 0.5], ["As", "1a", 0, 0, 0], ["As", "2d", "1/3", "2/3", 0.5]], "relaxed_in": "r²SCAN", "starting_structure": "a calculated one from the Materials Project"}, "ground_state": {"method": "r²SCAN", "program": "our DFT code", "energy_above_hull_meV_per_atom": 127, "magnetic_order": "ferrimagnetic"}, "notes_on_the_results": {"notes": ["Within 1.5 eV of the Fermi level the density of states, per eV and atom and averaged over about 0.1 eV, is highest (1.26) at +1.35 eV. Within 1.5 eV of the Fermi level it is lowest (0.074) at +0.35 eV.", "The remaining notes are on the crystal's structure and ground state.", "Another structure of this formula, one built by analogy with a form of CrFeP, in space group Pnma, lies 15 meV per atom below the crystal."]}, "run_times": {"this_property": ["Our DFT code, r²SCAN single point with density of states (9 atoms, 441 k-points, 2,448-point k-mesh for the density of states, spin-polarised): 56 s on 16 vCPUs (Intel Xeon)."]}}